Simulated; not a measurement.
{"material": "Two layers of GaSe-type AlS, parallel", "series": ["Two layers of GaSe-type AlS, parallel: the biaxial strain changes", "Two layers of GaSe-type AlS, parallel: the vertical pressure changes", "One layer on GaSe-type AlS, parallel, on a common lattice: the upper layer changes", "GaSe-type AlS on one layer, parallel, on a common lattice: the lower layer changes", "Bilayers of one compound, of GaSe's type, in which one layer is the mirror image of the other: the compound changes"], "method": "Plane-wave PAW DFT in VASP, with static nuclei and a dipole correction, for a free-standing stack. It's relaxed in r²SCAN+rVV10 at 380 eV and 12×12 k-points, and again in each of rev-vdW-DF2, optB86b-vdW and LDA, on that method's own lattice. The lattice is the lone layer's. HSE06-D3(BJ) gives single points on the r²SCAN+rVV10 structures, at 350 eV and 9×9 k-points. Levels are generalised Kohn–Sham ones, on the mesh and the lines of symmetry, or for HSE06 on its mesh and at the main method's edges and valleys. Spin–orbit coupling is left out unless it's named, and starts with spin were tried in r²SCAN+rVV10. Each layer's type of structure is assumed, and it may never have been made in that form. The whole upper layer is shifted along the cell's long diagonal, and at each shift only its mean place in the plane is held. Each stacking keeps its symmetry, which in the hollows is threefold. Barriers and stresses are read from a Fourier series through those energies and slopes. Real bilayers switch by moving their walls, so the barrier gives no coercive field. The FFT grids are set by hand, so that compared runs share them, and VASP warns wherever one is under its accurate size.", "definitions": "In the eclipsed stacking the facing anions lie over each other, and the hollow ones are a third and two thirds of the cell's long diagonal from it. A stacking's letters are its planes' sites from the bottom, with capitals for the anions and a space between layers. Two layers are parallel if the sites run the same way from the first plane of each to its second. The binding energy is against the layers alone on the same lattice, per area of one interface, and a spacing is between the facing planes of atoms. The potential's step is the electrostatic potential in the vacuum above less that below, and so is positive where the dipole points up. An electron's vacuum level is that much higher below than above. The polarisation is the dipole per area, which is ε₀ times the step. The moved electrons are those that cross the middle of a gap as the layers are put together.", "known_errors": ["Against measurements, r²SCAN+rVV10's mean absolute error, as a share of their mean, is 16% for the steps of BN's and four dichalcogenides' parallel stacks of 2 to 6 layers (chiefly Wang et al., arXiv:2108.07659, and Cao et al., arXiv:2407.20303; 14 values, mostly too low; 18% in changes between like cases, with 13 of 16 the right way; mark met); 2.8% for a BN bilayer's steps up to 1.7 GPa (arXiv:2609.30491; 5 values, mostly too high; 13% in changes between like cases, with 10 of 10 the right way; mark met); 6% for the splittings at K between the layers of WSe₂ (2 values; 36% in changes between like cases, with 1 of 1 the right way; mark met); 7% for bilayers' shear modes (10 values, mostly too low; 29% in changes between like cases, with 4 of 4 the right way; mark met); 6% for their breathing modes (7 values, mostly too low; 48% in changes between like cases, with 5 of 5 the right way; mark met); 51% for a shear wall's width in WS₂ (Weston et al., arXiv:1911.12664, who don't define it; 1 value, too high; mark missed); 0.3% for hexagonal layers' lattice constants, against their bulk crystals' (11 values, mostly too high; 2.2% in changes between like cases, with 53 of 53 the right way; mark met); 1.6% for the distances between layers' middles, against their bulk crystals' (13 values, mostly too high; 3.4% in changes between like cases, with 67 of 67 the right way; mark met). The marks are our own, and were set beforehand.", "Barriers and binding energies weren't checked against measurements. In an early sample of these bilayers, the bridge's energy differs from the RPA's by 6% (40 cases, and 30% at worst) in r²SCAN+rVV10, and by 77% (40 cases, mostly above, and 124% at worst) in HSE06-D3(BJ). Neither the RPA nor HSE06-D3(BJ) has its own spacings, on which that energy depends steeply.", "The LDA has no long-range dispersion. Its binding energies in an early sample of bilayers differ from r²SCAN+rVV10's by 34% (144 cases, mostly below, and 50% at worst).", "In an early sample, Quantum ESPRESSO differs from VASP by 7% (47 cases, mostly below, and at worst −9.9 against +1.9 mV) in the step, and 11% (56 cases, mostly below, and 18% at worst) in the bridge's energy. Each such percentage is the sum of the differences' sizes over the sum of the values'. A later case can differ by more than the sample's worst.", "A Janus layer's own step differs between the codes through Quantum ESPRESSO's potentials, which were made for PBE. In one MoSSe layer its step is 11% under VASP's with PseudoDojo's and 5% over with SG15's, while harder potentials move VASP's by under 2%.", "Band edges and gaps weren't checked against measurements. These methods' gaps, HSE06's included, are usually under a free layer's quasiparticle gap."], "layers_from_the_bottom": [{"layer": "GaSe-type AlS", "structure": "of GaSe's type", "r²SCAN+rVV10": {"own_lattice_constant_A": 3.557, "strain_percent": 0.0, "size_of_its_own_step_V": 0.0}}], "symmetry": "The two hollow stackings are each other's mirror images, with the same energy and opposite dipoles. So only the first is listed, and the bridge and the eclipsed stacking have no vertical dipole.", "lattice_constant_A": {"r²SCAN+rVV10": 3.557, "rev-vdW-DF2": 3.566, "optB86b-vdW": 3.561, "LDA": 3.513}, "binding_energy_in_the_lower_hollow_meV_per_A2": {"r²SCAN+rVV10": 14.58, "LDA": 8.0}, "stackings": {"first hollow": {"sites": "AbbA BccB", "spacing_A": {"r²SCAN+rVV10": 3.265, "rev-vdW-DF2": 3.171, "optB86b-vdW": 3.181, "LDA": 3.084}, "potential's_step_mV": {"r²SCAN+rVV10": 11.1, "rev-vdW-DF2": 9.2, "optB86b-vdW": 9.7, "LDA": 8.9, "HSE06-D3(BJ)": 11.4}, "upward_force_left_on_the_upper_layer_eV_per_A_per_cell": {"HSE06-D3(BJ)": -0.062}, "electrons_moved_up_1e12_per_cm2": {"r²SCAN+rVV10": [-0.04]}, "rise_of_the_mean_potential_at_the_atoms_between_the_layers_mV": {"r²SCAN+rVV10": 10.1, "rev-vdW-DF2": 8.2, "rev-vdW-DF2 with spin–orbit coupling": 8.2, "optB86b-vdW": 8.7, "LDA": 7.5, "HSE06": 10.6}, "shear_mode_of_rigid_layers_per_cm": {"r²SCAN+rVV10": 19.3, "rev-vdW-DF2": 20.3, "optB86b-vdW": 20.1, "LDA": 20.1}, "breathing_mode_of_rigid_layers_per_cm": {"r²SCAN+rVV10": 38.4, "rev-vdW-DF2": 40.7, "optB86b-vdW": 40.5, "LDA": 38.4}, "gap_eV": {"r²SCAN+rVV10": 2.118, "rev-vdW-DF2": 1.829, "rev-vdW-DF2 with spin–orbit coupling": 1.828, "optB86b-vdW": 1.848, "LDA": 1.711, "HSE06": 2.566}, "valence_and_conduction_edges_against_the_vacuum_above_eV": {"r²SCAN+rVV10": [-6.215, -4.098], "rev-vdW-DF2": [-6.201, -4.372], "rev-vdW-DF2 with spin–orbit coupling": [-6.199, -4.372], "optB86b-vdW": [-6.182, -4.334], "LDA": [-6.18, -4.468], "HSE06": [-6.558, -3.993]}, "their_places": {"r²SCAN+rVV10": ["0.27 of the way from Γ to K, with 51% and 49% on the layers from the bottom", "M, with 39% and 61% on the layers from the bottom"], "rev-vdW-DF2 with spin–orbit coupling": ["0.27 of the way from Γ to K, with 51% and 49% on the layers from the bottom", "M, with 40% and 60% on the layers from the bottom"], "HSE06": ["0.27 of the way from Γ to K, with 51% and 49% on the layers from the bottom", "M, with 40% and 60% on the layers from the bottom"]}}, "bridge": {"sites": "midway between the hollows", "energy_over_the_first_hollow_meV_per_cell": {"r²SCAN+rVV10": 11.37, "LDA": 11.1, "HSE06-D3(BJ)": 15.83}, "spacing_A": {"r²SCAN+rVV10": 3.365, "LDA": 3.2}, "upward_force_left_on_the_upper_layer_eV_per_A_per_cell": {"HSE06-D3(BJ)": -0.061}}, "eclipsed": {"sites": "AbbA AbbA", "energy_over_the_first_hollow_meV_per_cell": {"r²SCAN+rVV10": 55.95, "optB86b-vdW": 60.59, "LDA": 45.23, "HSE06-D3(BJ)": 78.29}, "spacing_A": {"r²SCAN+rVV10": 3.842, "rev-vdW-DF2": 3.726, "optB86b-vdW": 3.722, "LDA": 3.712}, "upward_force_left_on_the_upper_layer_eV_per_A_per_cell": {"HSE06-D3(BJ)": -0.058}}}, "sliding_between_the_hollows": {"change_in_the_step_from_the_first_to_the_second_mV": {"r²SCAN+rVV10": -22.2, "rev-vdW-DF2": -18.3, "optB86b-vdW": -19.4, "LDA": -17.9, "HSE06-D3(BJ)": -22.9}, "half_the_change_in_polarisation_pC_per_m": {"r²SCAN+rVV10": 0.098, "rev-vdW-DF2": 0.081, "optB86b-vdW": 0.086, "LDA": 0.079, "HSE06-D3(BJ)": 0.101}, "methods_agree_on_that_change's_sign": "yes", "barrier_from_the_lower_hollow_meV_per_cell": {"r²SCAN+rVV10": 11.37, "LDA": 11.1}, "barrier_from_the_lower_hollow_meV_per_A2": {"r²SCAN+rVV10": 1.038, "LDA": 1.038}, "largest_shear_stress_out_of_the_lower_hollow_MPa": {"r²SCAN+rVV10": 254.0, "optB86b-vdW": 271.0, "LDA": 260.0}}, "lone_wall_between_opposite_domains": {"model": "These are worked out from each method's sliding curve and the layer's stiffness, by the continuum Frenkel–Kontorova model of two flat sheets that share the strain, and not from a cell with a wall in it. A shear wall runs along the slip, and a tensile one across it. The width is the slip over its steepest gradient.", "layer's_C11_and_C12_N_per_m": {"r²SCAN+rVV10": [95.1, 24.0], "rev-vdW-DF2": [87.2, 21.2], "optB86b-vdW": [87.8, 21.6], "LDA": [89.9, 22.6]}, "shear_wall's_energy_eV_per_nm": {"r²SCAN+rVV10": 0.657, "rev-vdW-DF2": 0.66, "optB86b-vdW": 0.655, "LDA": 0.635}, "shear_wall's_width_nm": {"r²SCAN+rVV10": 4.75, "rev-vdW-DF2": 4.4, "optB86b-vdW": 4.44, "LDA": 4.56}, "tensile_wall's_energy_eV_per_nm": {"r²SCAN+rVV10": 1.074, "rev-vdW-DF2": 1.072, "optB86b-vdW": 1.066, "LDA": 1.039}, "tensile_wall's_width_nm": {"r²SCAN+rVV10": 7.77, "rev-vdW-DF2": 7.16, "optB86b-vdW": 7.22, "LDA": 7.46}}, "r²SCAN+rVV10_along_the_long_diagonal": {"shift_from_the_eclipsed_stacking_A": [0.0, 1.027, 2.054, 2.567, 3.08], "energy_meV_per_cell": [55.95, 34.21, 0.0, 6.43, 11.37], "spacing_A": [3.842, 3.578, 3.265, 3.312, 3.365], "potential's_step_mV": [0.0, 2.5, 11.1, 7.5, 0.0]}, "r²SCAN+rVV10_structure_in_the_first_hollow": {"cell_A": [[3.0805, -1.7785, 0.0], [3.0805, 1.7785, 0.0], [0.0, 0.0, 27.0]], "fractional_positions": {"S": "0.0000 0.0000 0.2659; 0.0000 0.0000 0.4395; 0.3333 0.3333 0.5605; 0.3333 0.3333 0.7341", "Al": "0.3333 0.3333 0.3048; 0.3333 0.3333 0.4007; 0.6667 0.6667 0.5993; 0.6667 0.6667 0.6952"}}, "run_times": ["r²SCAN+rVV10 relaxation in VASP, 7 runs (4 to 8 atoms): 82 to 497 s each on 8 vCPUs (AMD EPYC, Intel Xeon).", "r²SCAN+rVV10 relaxation in VASP, 4 runs (8 atoms): 288 to 498 s each on 16 vCPUs (AMD EPYC).", "r²SCAN+rVV10 single point and bands in VASP (8 atoms): 223 s on 16 vCPUs (AMD EPYC).", "r²SCAN+rVV10 single points in VASP (8 atoms): 470 s on 8 vCPUs (AMD EPYC).", "rev-vdW-DF2 relaxation in VASP, 9 runs (4 to 8 atoms): 41 to 279 s each on 8 vCPUs (AMD EPYC, Intel Xeon).", "rev-vdW-DF2 single point and bands in VASP (8 atoms): 66 s on 16 vCPUs (AMD EPYC).", "rev-vdW-DF2 single point and bands with spin–orbit coupling in VASP (8 atoms): 214 s on 32 vCPUs (AMD EPYC).", "rev-vdW-DF2 single points in VASP (8 atoms): 218 s on 8 vCPUs (AMD EPYC).", "optB86b-vdW relaxation in VASP, 9 runs (4 to 8 atoms): 37 to 416 s each on 8 vCPUs (AMD EPYC, Intel Xeon).", "optB86b-vdW single point and bands in VASP (8 atoms): 58 s on 16 vCPUs (AMD EPYC).", "optB86b-vdW single points in VASP (8 atoms): 232 s on 8 vCPUs (Intel Xeon).", "LDA relaxation in VASP, 9 runs (4 to 8 atoms): 62 to 277 s each on 8 vCPUs (AMD EPYC).", "LDA single point and bands in VASP (8 atoms): 56 s on 16 vCPUs (AMD EPYC).", "LDA single points in VASP (8 atoms): 159 s on 8 vCPUs (AMD EPYC).", "HSE06-D3(BJ) single point in VASP, 3 runs (8 atoms): 439 to 1,038 s each on 32 vCPUs (AMD EPYC).", "r²SCAN+rVV10 single points with spin in VASP (8 atoms): 398 s on 8 vCPUs (AMD EPYC).", "r²SCAN+rVV10 single points of the layers, together and alone, in VASP (8 atoms): 203 s on 8 vCPUs (AMD EPYC)."]}